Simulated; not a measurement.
{"formula": "CaLa", "space_group": "P-3m1", "property": "optical response and colour of a metal", "method": {"name": "r²SCAN", "program": "dft", "known_error": "In our tests on 21 metals, its reflectance near 633 nm missed the measured one by 4 percentage points in the median, but by 19 to 28 in copper, TiN and AuAl₂, and in an earlier test by 38 in VN."}, "notes": ["The spectrum is that of independent particles, without local fields or spin–orbit coupling. The free electrons' damping isn't calculated, but taken as 0.1 eV. The transitions between bands are smeared by 0.1 eV, and their lifetimes, which would smooth peaks and dips, are left out.", "A reflectance is a flat surface's at normal incidence, and the colour is that of its mirror reflection in daylight. They and ε are means over polarisations. The film is free-standing and has that mean ε, and the sunlight is AM1.5G. The sphere is far smaller than the wavelength, and a value for a range is a mean over photon energy.", "These are the figures of the magnetic order that is given, and can change much with that order. The plasma energy and colour can be far off if the moments are false. r²SCAN misplaces the f levels of La, so the transitions from or to them are unreliable.", "The lowest plasmon is taken as the first energy at which ε₁ rises through zero with an ε₂ under 2, or under 5 if that zero is sharp. The strongest peak of energy loss can lie far higher. Over 8 eV ε₁ often grazes zero, so the plasmon can be many eV wide, and another zero could have counted. Its energy hasn't been tested against measurement.", "The remaining notes are on the crystal's structure and ground state.", "r²SCAN can give a metal moments that are too large, or that the real one lacks, and can choose the wrong order."], "values": {"unscreened_plasma_energy_of_free_electrons_eV": 2.41, "least_unscreened_plasma_energy_over_polarisations_eV": 2.16, "polarisation_of_plasmon_and_onset": "along c", "lowest_plasmon_eV": 8.37, "interband_onset_eV": null, "reflectance_percent": {"450 nm": 58, "550 nm": 64, "633 nm": 62, "650 nm": 62}, "permittivity_at_633_nm": {"ε1": -7.9, "ε2": 17}, "interband_ε2": {"0.5 eV": 62, "0.75 eV": 44, "1 eV": 31, "1.25 eV": 27, "1.5 eV": 23, "2 eV": 17, "3 eV": 6.5, "5 eV": 2.6}, "plasmonic_quality_−ε1/ε2_at_633_nm": 0.46, "colour_CIELAB": {"L*": 83, "a*": -2, "b*": 4, "C*": 4}, "sunlight_absorbed_by_an_opaque_piece_percent": 38, "daylight_through_a_10_nm_film_percent": 31, "width_of_hyperbolic_range_eV": 0.0, "absorption_of_a_small_sphere_in_water_um2_per_um3": {"400 to 700 nm": 26, "700 to 1350 nm": 5.8}, "mean_interband_ε2_from_800_to_2500_nm": 35}, "structure": {"cell": {"a": 3.865, "c": 12.723}, "sites": [["Ca", "2d", "1/3", "2/3", 0.129], ["La", "2d", "1/3", "2/3", 0.6173]], "relaxed_in": "r²SCAN", "starting_structure": "a calculated one from the Alexandria database"}, "ground_state": {"method": "r²SCAN", "program": "dft", "energy_above_hull_meV_per_atom": 8, "magnetic_order": "ferromagnetic"}, "notes_on_the_results": {"notes": ["The free electrons' plasma energy is 2.41 eV (2.2 across c and 2.9 along c). The plasmon is given for light polarised along c, where the crystal conducts best. That polarisation's ε₁ first rises through zero at 0.32 eV, but with an ε₂ of 115 that is too damped to count as a plasmon. The lowest zero that is sharp, or has little loss, is the plasmon at 8.37 eV.", "Up to 8 eV, the mean ε₂ of the transitions between bands has local peaks of 63 at 0.5 eV and 2.7 at 6.4 eV. For light polarised along c, the ε₂ of the transitions between bands is already over 1 at 0.3 eV, the lowest energy that is looked at, so no onset is given. A clear window, in which it stays under 1 just above the plasmon, is looked for only where the plasmon lies under 5 eV.", "At 633 nm, depending on the polarisation, it reflects 63% across c and 60% along c, a contrast of 3 points.", "Between 0.5 and 5 eV, a small sphere of it in water absorbs with its most prominent peak at 4.40 eV, where its cross-section for each volume is 132 μm² per μm³ and ε is −2.1 + 2.8i for the polarisation that absorbs most. The sphere's plasmon needs ε₁ near −3.5 and a small ε₂.", "From 0.43 eV to 1.25 eV, ε₁ is negative for one polarisation and positive for another. But to count as hyperbolic it has to be larger in size than ε₂ in both, and no such range is 0.05 eV wide. Within that stretch it comes nearest at 0.60 eV, where ε is 21 + 43i across c and −40 + 81i along c."]}, "run_times": {"this_property": ["r²SCAN single point with independent-particle optics (4 atoms, 1,734 k-points, 100 bands, k·p interpolation between the k-points, spin-polarised): 1.9 min on 16 vCPUs (Intel Xeon)."]}}